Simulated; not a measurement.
{"formula": "OsOF4", "space_group": "P2_12_12_1", "property": "Bader charges", "method": {"name": "r²SCAN+rVV10, with Bader's analysis of the density", "program": "our DFT code", "known_error": "In our tests on over 100 crystals, our DFT code's and VASP's mean charges of an element differed by 0.01 e in the median, and by about 0.3 e at most, in perchlorates, where our DFT code's match a calculation with all the electrons."}, "notes": ["Sites are numbered by element in the order of the structure's list, and are given only where an element's atoms differ by 0.05 e or more.", "A Bader charge is not an oxidation state: in a salt it's usually smaller, and in an alloy it also counts how the atoms share the space.", "Our own script averages the atoms' charges, and gives any maximum of the density on a bond between two like atoms of a non-metal or metalloid to those atoms.", "The values leave out spin–orbit coupling.", "The remaining notes are on the crystal's structure and ground state.", "A real form can lie above another if it is made at high pressure or temperature. DFT can also misrank two forms, as r²SCAN puts rutile above anatase, and hcp Co above bcc."], "caution": "The crystal's structure or ground state is in some doubt; see the notes after the results.", "structure": {"cell": {"a": 5.401, "b": 9.471, "c": 12.445}, "sites": [["Os", "4a", 0.114, 0.2318, 0.2942], ["Os", "4a", 0.1497, 0.4828, 0.988], ["O", "4a", 0.0792, 0.5735, 0.5297], ["O", "4a", 0.1445, 0.819, 0.2282], ["F", "4a", 0.0657, 0.8436, 0.464], ["F", "4a", 0.1094, 0.1022, 0.5488], ["F", "4a", 0.0909, 0.5749, 0.1356], ["F", "4a", 0.1288, 0.1124, 0.1756], ["F", "4a", 0.1365, 0.4021, 0.8519], ["F", "4a", 0.1551, 0.3437, 0.4327], ["F", "4a", 0.1296, 0.869, 0.8573], ["F", "4a", 0.1556, 0.651, 0.7291]], "relaxed_in": "r²SCAN+rVV10", "starting_structure": "a calculated one from the Materials Project"}, "values": {"mean_charges_e": {"Os": 2.79, "O": -0.52, "F": -0.57}, "charges_of_unlike_sites_e": {"F1": -0.54, "F2": -0.56, "F3": -0.64, "F4": -0.54, "F5": -0.54, "F6": -0.64, "F7": -0.56, "F8": -0.53}, "mean_basin_volumes_Å3": {"Os": 10.3, "O": 14.4, "F": 13.7}}, "ground_state": {"method": "r²SCAN+rVV10", "program": "our DFT code", "energy_above_hull_meV_per_atom": 60, "magnetic_order": "none"}, "notes_on_the_results": {"notes": ["The remaining notes are on the crystal's structure and ground state.", "The crystal lies 60 meV per atom above another structure of this formula, one built by analogy with a form of WOF₄, in space group C2/m.", "At its size, the gap in r²SCAN+rVV10 is typically 20 to 40% too narrow, by our tests, and can be under half the real one."]}, "run_times": {"this_property": ["Our DFT code, r²SCAN+rVV10 single point with Bader charges (48 atoms, 60 k-points): 58 s on 16 vCPUs (Intel Xeon)."]}}